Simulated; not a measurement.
{"formula": "Y3ScO6", "space_group": "R-3", "property": "a calculation that gave no result", "of": {"calculation": "a search for hops in a learned potential", "settings": {"ion": "Y", "by": "interstitial"}}, "method": {"name": "a search for hops in a learned potential, for the crystal as relaxed in r²SCAN", "program": "UPET 0.3.1, and the DFT code"}, "notes": ["The remaining notes are on the crystal's structure and ground state.", "The gap in r²SCAN is typically 20 to 30% too narrow, by our tests."], "structure": {"cell": {"a": 9.444, "c": 10.956}, "sites": [["Y", "18f", 0.0412, 0.267, 0.2058], ["Sc", "3a", 0, 0, 0], ["Sc", "3b", 0, 0, 0.5], ["O", "18f", 0.0278, 0.1856, 0.8797], ["O", "18f", 0.0274, 0.2092, 0.4033]], "relaxed_in": "r²SCAN", "starting_structure": "a calculated one from the Materials Cloud three-dimensional crystals database, as copied in the data set Massive Atomic Diversity"}, "ground_state": {"method": "r²SCAN", "program": "dft", "energy_above_hull_meV_per_atom": 0, "magnetic_order": "none"}, "notes_on_the_results": {"notes": ["No barrier is given for interstitial Y, since the search in the learned potential failed to reach the saddle of a hop that may decide the barrier, and a second search, in PET-OMat, gave no sound path either. So DFT had no sound path to calculate. The search ran in the learned potential PET-MAD, in a supercell of 60 atoms that repeats every 9.4 Å, with the crystal's lattice held. The interstitial and its saddles were then relaxed again in a cell of 180 atoms (14.5 Å), whose energies are given. The potential has no notion of charge. The interstitial can rest in several forms. Form A is at (0.00, 0.00, 0.32), with 6 O at 2.17 to 2.40 Å and 2 Sc at 2.89 to 3.33 Å. Form B, which is 0.32 eV higher, is at (0.28, 0.22, 0.33), with 6 O at 2.18 to 2.34 Å, 1 more O at 3.10 Å and 2 Sc at 3.18 to 3.21 Å. Energies are counted from the interstitial's lowest form. The interstitial's lowest hops are one from form A to form B, in which 2 atoms move together, by 2.67 and 2.16 Å, with its saddle at 1.20 eV (1.61 in the smaller cell); one from form B to form B, in which 2 atoms move together, by 2.67 and 2.16 Å, at 1.62 eV (2.42 in the smaller cell); one from form A to form B, in which 2 atoms move together, by 2.67 and 2.67 Å, at 1.77 eV (2.37 in the smaller cell); one from form B to form B, in which 2 atoms move together, by 2.88 and 2.67 Å, at 2.13 eV; one from form A to form B, of 2.43 Å, at 2.13 eV. Of 34 candidate hops, 20 were followed to a saddle, and 12 of those proved to be several hops in a row. As the potential relaxes them, without DFT, the hops that it followed to a saddle cross the crystal in all three directions at 1.62 eV, which fails a check and may be far off. That figure doesn't count as a value. Halfway along, and roughly relaxed by the potential in the smaller cell, one hop whose saddle wasn't reached lies at 1.40 eV. The search broke down there, so that is no result. Its band had its highest image at 33.01 eV when given up, which is no result either. The search was then repeated with PET-OMat as the potential. As the potential relaxes them, without DFT, the hops that it followed to a saddle cross the crystal in the ab plane at 1.03 eV, which fails a check and may be far off. That figure doesn't count as a value. Halfway along, and roughly relaxed by the potential in the smaller cell, one hop whose saddle wasn't reached lies at 1.71 eV. The search broke down there, so that is no result. Its band had its highest image at 23.13 eV when given up, which is no result either. Every barrier, place, length and energy here, but the perfect crystal's, comes from structures that the learned potential relaxed and DFT didn't. Fixed settings of the search for hops, unless a run says otherwise: BFGS relaxes the defect's forms to 0.015 eV/Å or for 150 steps, whichever comes first. A band starts with 5 to 9 images between its ends, and has springs of 1 eV/Å² and the improved tangent. FIRE moves it to 0.3 eV/Å or for 25 steps, and then, with its top image climbing and looser limits for the others, to 0.04 eV/Å or for 80 steps. A band that passes a resting place is split there. A top image that hasn't settled is then moved on its own, by BFGS. A hop is given up if its ends relax to other places, if over 0.12 eV/Å is left on its top image, or if an atom jumps over 2.2 Å between images. In a larger cell BFGS relaxes each form and saddle to 0.01 eV/Å or for 110 steps, with a saddle kept from moving along its band. Any band still running 120 minutes into the search is stopped, and so is any relaxation at 180 minutes. Within one search, any second potential only recalculates the energies, with no atom moved, and its figures aren't given here."]}, "run_times": {"this_calculation": ["The learned potential PET-MAD, relaxations and nudged elastic bands for an interstitial's hops (61 atoms, at least 20 paths, minima and saddles relaxed again with 181 atoms): 2.0 h on 16 vCPUs (AMD EPYC).", "The learned potential PET-OMat, relaxations and nudged elastic bands for an interstitial's hops (61 atoms, at least 26 paths, minima and saddles relaxed again with 181 atoms): 1.7 h on 16 vCPUs (AMD EPYC).", "Together these used 59 vCPU-hours."]}}